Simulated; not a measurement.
{"formula": "CaPd4Al6", "space_group": "P-6m2", "property": "Bader charges", "method": {"name": "r²SCAN, with Bader's analysis of the density", "program": "our DFT code", "known_error": "In our tests on over 100 crystals, our DFT code's and VASP's mean charges of an element differed by 0.01 e in the median, and by about 0.3 e at most, in perchlorates, where our DFT code's match a calculation with all the electrons."}, "notes": ["Sites are numbered by element in the order of the structure's list, and are given only where an element's atoms differ by 0.05 e or more.", "A Bader charge is not an oxidation state: in a salt it's usually smaller, and in an alloy it also counts how the atoms share the space.", "Our own script averages the atoms' charges, and gives any maximum of the density on a bond between two like atoms of a non-metal or metalloid to those atoms.", "Electrons between the atoms, as in an electride, count as an atom's unless the density has a maximum there."], "structure": {"cell": {"a": 7.234, "c": 4.072}, "sites": [["Ca", "1a", 0, 0, 0], ["Pd", "1c", "1/3", "2/3", 0], ["Pd", "3k", 0.7975, 0.2025, 0.5], ["Al", "3j", 0.5343, 0.4657, 0], ["Al", "3k", 0.2023, 0.7977, 0.5]], "relaxed_in": "r²SCAN", "starting_structure": "a calculated one from the Alexandria database"}, "values": {"mean_charges_e": {"Ca": 1.42, "Pd": -2.68, "Al": 1.55}, "charges_of_unlike_sites_e": {"Pd1": -3.77, "Pd2": -2.32}, "mean_basin_volumes_Å3": {"Ca": 13.9, "Pd": 29.1, "Al": 9.0}}, "ground_state": {"method": "r²SCAN", "program": "our DFT code", "energy_above_hull_meV_per_atom": 56, "magnetic_order": "none"}, "run_times": {"this_property": ["Our DFT code, r²SCAN single point with Bader charges (11 atoms, 588 k-points): 38 s on 4 vCPUs (AMD EPYC)."]}}